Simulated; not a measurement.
{"formula": "CaCo2Ga2", "space_group": "I4/mmm", "property": "orbital make-up of the electronic states", "method": {"name": "r²SCAN, with Löwdin's projections of the states", "program": "our DFT code", "known_error": "In our tests on 61 crystals, our DFT code and VASP agreed within 0.05 eV on a centre and 1 point on a share nine times in ten, but another choice of orbitals often changes a share by 10 to 60% of itself, and typically moves a centre by 0.1 eV, or by 0.3 for an early metal's d and 0.7 for a metal's p."}, "notes": ["Our DFT code projects the states on free atoms' orbitals, made orthogonal by Löwdin's method, and our own script averages over energy, so counts and shares are approximate.", "A shell's centre is the mean energy of the middle 80% of its filled states, over all its element's atoms, and its marks are the means around their 10% and 90% points. Its count includes its share of the bonds, so a formally empty shell has one too.", "Energies are from the Fermi level, and states are counted down to −12 eV, or −17 for Ga 4s and Ga 4p. A shell may have gaps between its marks, so its centre is a mean and needn't be a level. Weight in a distant band can pull a mark far out, and the centre too.", "Densities of states are of both spins, and are converged to about 5%, except beside narrow peaks and in dips. Those at the Fermi level are averaged over about 0.1 eV, so beside a steep edge they take in its tail.", "The rest of the states lies in shells that aren't named, such as most elements' outer s, or in no orbital, as between the atoms. Most metals' empty p shells aren't projected on, so their neighbours' counts and shares take in part of that weight.", "The empty d shell of Ca is projected on for the shares, and not for the counts.", "The d shell of Ca is wide enough to take in part of the neighbours' states, so its weight at the Fermi level can be too high.", "The remaining notes are on the crystal's structure and ground state.", "r²SCAN puts the magnetic metals Cr, Fe and Co too low in energy beside many of their compounds, so one that has been made can seem unstable, most of all where that element is among its competing phases.", "r²SCAN can give a metal moments that are too large, or that the real one lacks, and can choose the wrong order."], "values": {"filled_shells": {"Co 3d": {"electrons_per_atom": 7.9, "centre_eV": -1.63, "lower_mark_eV": -3.0, "upper_mark_eV": -0.5}, "Ga 4s": {"electrons_per_atom": 1.3, "centre_eV": -6.55, "lower_mark_eV": -8.4, "upper_mark_eV": -2.6}, "Ga 4p": {"electrons_per_atom": 2.6, "centre_eV": -2.45, "lower_mark_eV": -5.6, "upper_mark_eV": -0.7}}, "states_at_the_fermi_level_per_eV_per_atom": 0.25, "mean_states_per_eV_per_atom_in_ranges_from_the_fermi_level": {"−1.5 to 0 eV": 1.3, "−0.3 to 0 eV": 0.49, "0 to 0.3 eV": 0.26, "0 to 1.5 eV": 0.57}, "shares_at_the_fermi_level_percent": {"Co 3d": 48, "Ga 4p": 37, "Ca 3d": 10, "Ga 4s": 1, "the rest": 5}, "states_at_the_fermi_level_per_eV_per_atom_of_its_element": {"Ca 3d": 0.12, "Co 3d": 0.3, "Ga 4s": 0.004, "Ga 4p": 0.23}}, "structure": {"cell": {"a": 4.134, "c": 9.813}, "sites": [["Ca", "2a", 0, 0, 0], ["Co", "4d", 0, 0.5, 0.25], ["Ga", "4e", 0, 0, 0.3623]], "relaxed_in": "r²SCAN", "starting_structure": "a calculated one from the Alexandria database"}, "ground_state": {"method": "r²SCAN", "program": "our DFT code", "energy_above_hull_meV_per_atom": 166, "magnetic_order": "antiferromagnetic"}, "notes_on_the_results": {"notes": ["Within 1.5 eV of the Fermi level the density of states, per eV and atom and averaged over about 0.1 eV, is highest (1.77) at −0.40 eV. It stays above half of that from −2.78 to −0.23 eV, which reaches beyond those 1.5 eV. Within 1.5 eV of the Fermi level it is lowest (0.22) at +0.10 eV."]}, "run_times": {"this_property": ["Our DFT code, r²SCAN single point with density of states, 2 runs (5 atoms, 9×9×9 k-mesh, 17×17×17 k-mesh for the density of states, spin-polarised): 31 s to 1.7 min each on 16 vCPUs.", "Of these, the runs added for the analysis of the shells (methods run: r²SCAN) used 27 vCPU-minutes.", "Of these, the runs added for the analysis of the Fermi level (methods run: r²SCAN) used 8.3 vCPU-minutes.", "A calculation may also rest on runs that weren't added for it."]}}